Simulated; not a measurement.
{"formula": "CoTaS4", "space_group": "Pmn2_1", "property": "band gap under pressure", "method": {"name": "r²SCAN+rVV10, from cells of slightly less and more volume with the shape and atoms relaxed, at 0 K", "program": "dft", "known_error": "In our tests of r²SCAN on nine mostly stiff crystals without moments, the gap's dE/d ln V was on average 1.0 eV from the measured one and its dE/dP 7 meV per GPa, though a soft crystal's error per GPa can be many times that."}, "notes": ["Its molecules, chains or layers are only weakly bound to one another, so the modulus, and any slope per GPa, is rough.", "The slopes leave out spin–orbit coupling, which can change them."], "caution": "The crystal's structure or ground state is in some doubt; see the notes after the results.", "structure": {"cell": {"a": 3.354, "b": 11.272, "c": 11.67}, "sites": [["Co", "2a", 0, 0.03, 0], ["Co", "2a", 0, 0.2285, 0.494], ["Ta", "2a", 0, 0.5557, 0.9906], ["Ta", "2a", 0, 0.7549, 0.503], ["S", "2a", 0, 0.0558, 0.4016], ["S", "2a", 0, 0.181, 0.8676], ["S", "2a", 0, 0.3563, 0.1136], ["S", "2a", 0, 0.3797, 0.6258], ["S", "2a", 0, 0.555, 0.3807], ["S", "2a", 0, 0.7139, 0.8671], ["S", "2a", 0, 0.8574, 0.0923], ["S", "2a", 0, 0.9127, 0.6273]], "relaxed_in": "r²SCAN+rVV10", "starting_structure": "a guess, made by putting other elements into another crystal's structure, and relaxing or resizing it with learned potentials"}, "values": {"gap_slope_with_pressure_meV_per_GPa": -81.0, "gap_slope_with_log_volume_eV": 2.63, "least_direct_gap_slope_with_log_volume_eV": 1.71, "hydrostatic_bulk_modulus_GPa": 32.5}, "ground_state": {"method": "r²SCAN+rVV10", "program": "dft", "energy_above_hull_meV_per_atom": 0, "band_gap_eV": 0.2, "band_gap_with_spin_orbit_eV": 0.2, "magnetic_order": "none"}, "notes_on_the_results": {"notes": ["With 1% less and more volume (steps of 0.01 in ln V), and the shape and atoms relaxed, the pressure changes by +0.34 and −0.31 GPa, which is a bulk modulus of 32.5 GPa. Each 1% of volume changes a by 0.08%, b by 0.15% and c by 0.77%.", "The r²SCAN+rVV10 gap changes by −26 meV when squeezed and by +27 meV when stretched, so dE/d ln V is 2.63 eV and dE/dP is −81.0 meV per GPa.", "The least direct gap changes by −17 meV when squeezed and by +18 meV when stretched, so its dE/d ln V is 1.71 eV and its dE/dP is −52.7 meV per GPa.", "The remaining notes are on the crystal's structure and ground state.", "In r²SCAN+rVV10, a gap as narrow as this crystal's is often half the real one, or less."]}, "run_times": {"this_property": ["r²SCAN+rVV10 relaxation in a fixed cell, 6 runs (24 atoms, 108 k-points): from 18 s (1 step) to 65 s (6 steps) on 16 vCPUs (AMD EPYC), summing to 4.2 min.", "r²SCAN+rVV10 single point with band energies, 3 runs (24 atoms, 48 k-points, bands at 63 k-points): 21 to 24 s each on 16 vCPUs (AMD EPYC), summing to 69 s.", "Together these used 85 vCPU-minutes."]}}